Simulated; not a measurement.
{"property": "migration barrier of a dopant or an impurity", "host": "Ge", "host_structure": "diamond-cubic", "guest": "Cl", "defect": "interstitial Cl", "charge": 1, "unpaired_electrons": 0, "choice_of_charge": "A rough first look in r²SCAN tried the charges +1 and −1, and set aside −1, for which it had no lowest form that held its carriers. This one was taken as the only one left. It needn't be the stable one at a given Fermi level.", "definition": "The highest point of the lowest path that was found on which the guest can travel without end in at least one direction, counted from the defect's lowest form (a form is a relaxed local minimum), at a fixed charge and spin. As for diffusion in equilibrium, the path needn't pass through that form, though a guest that starts there has to get out of it first. The guest may take a host atom's site while that atom stays beside it (within 3.3 Å for the lowest form, unless the path has a lower one, and about 4.7 Å on the way, or 0.3 Å more in the larger cell). It leaves out the energy to form the defect, and any trapping at others.", "method": "Plane-wave PAW DFT in our DFT code, on the host's r²SCAN lattice, with the supercell fixed and all atoms free. Forms were relaxed from many starts and joined by climbing-image elastic bands, in r²SCAN at 420 eV, in 64 sites with 2×2×2 k-points. The search then went on from its low forms and hops in 216 sites with one mean-value k-point. In all it took 38 relaxations and 59 bands in r²SCAN. r²SCAN's barrier is from single points on the deciding structures, at 520 eV with 2×2×2 k-points. HSE06's adds to each of those the change from r²SCAN to HSE06 in the 64-site cell, where both relaxed the forms and the bands. HSE06 had no search of its own. The barrier has no spin polarisation. Single points at 420 eV, with the searches' k-points, then tested the lowest form and the highest saddle against r²SCAN's triplet and, if that lay under 2.5 eV above, against a start with opposite spins. Warnings about magnetism can come from those. A charged cell has a uniform background, and no correction, which would nearly cancel in a barrier. There is no zero-point, thermal, spin–orbit or added dispersion term.", "known_errors": "Against measured barriers of interstitials, r²SCAN missed 13 in covalent semiconductors, mostly silicon, by 0.11 eV on average (at worst 0.75 too low); 5 of H, Li and He in TiO₂, SnO₂ and In₂O₃ by 0.42 eV on average (at worst 1.15 too low); and 10 loosely measured ones, most in nitrides, by 0.43 eV on average (at worst 1.15 too low). HSE06 did about as well. None was of a halogen or in HfO₂, ZrO₂ or Al₂O₃, and a measured barrier can include trapping or be along a harder direction. The search can miss a lower form or path. A second one, with other random starts and twice the effort, moved 3 of 97 barriers by over 0.1 eV. VASP, on the same structures, came within 0.02 eV of 18 r²SCAN barriers of closed-shell defects in hosts with a gap, on average, and 0.11 at worst.", "migration_barrier_eV": {"r2SCAN": 1.77, "HSE06": 1.89}, "r2SCAN_barrier_is_for_travel": "in all three dimensions, to within about 0.05 eV", "directions": {"about": "These are r²SCAN's as relaxed, and those by extent count from form A. Directions and planes are in the conventional cell, and stand for their equivalents, which together may span more dimensions than one path does. All but the lowest had a lighter search, and so are upper bounds.", "r2SCAN_barriers_by_extent_of_travel_eV": {"in all three dimensions": 1.81}}, "path": {"about": "Structures and energies here are r²SCAN's as relaxed, before the final single points, and energies count from form A. A letter stands for all of a form's copies by symmetry, and a hop may be taken either way. Up to five of the lowest forms are listed, with those on the path. Other atoms than those named may lie well off their sites. A hop's end can differ from its form's energy, since with few k-points the copies do, and since nearly alike structures count as one form.", "forms": {"A": {"r2SCAN_energy_eV": 0.0, "is": "Cl between the sites. Nearest to the guest are 2 Ge at 2.26 Å."}, "B": {"r2SCAN_energy_eV": 1.62, "is": "Cl between the sites. Nearest to the guest are 4 Ge at 2.55 to 2.58 Å and 6 Ge at 2.90 to 2.92 Å."}}, "hops": [{"hop": 1, "between": ["A", "A"], "largest_moves": "Cl by 2.0 Å and Ge by 1.4 Å", "r2SCAN_energies_along_it_eV": [0.0, 0.02, 0.03, 0.59, 1.42, 1.89, 0.82, 0.19, 0.18, 0.19], "is_the_highest": true}], "a_sequence_of_hops_that_repeats": [1], "at_the_highest_saddle": "Nearest to the guest are 2 Ge at 2.28 to 2.29 Å and 1 Ge at 2.69 Å."}, "r2SCAN_as_relaxed_by_sites_in_the_supercell_eV": {"64": 1.71, "216": 1.81, "64, for the larger cell's form and saddle": 1.71}, "structures": {"about": "The cells are the host's r²SCAN ones. The atoms are those within 4.5 Å of the guest, in Å from it, as r²SCAN relaxed them. The saddle needn't lie beside the lowest form.", "space_group": "Fd-3m (227)", "conventional_cell_ang": [[5.675, 0.0, 0.0], [0.0, 5.675, 0.0], [0.0, 0.0, 5.675]], "supercell_ang": [[0.0, -17.025, 0.0], [-17.025, 0.0, 0.0], [0.0, 0.0, -17.025]], "lowest_form": ["Cl 0.00 0.00 0.00", "Ge -1.82 -1.20 -0.58", "Ge 0.57 1.23 1.81", "Ge 0.03 -2.36 -1.76", "Ge 1.75 2.39 -0.04", "Ge 1.48 -0.71 -2.93", "Ge 2.92 0.74 -1.49", "Ge 1.65 -0.67 2.90", "Ge -2.91 0.70 -1.66", "Ge 2.90 -2.07 1.30", "Ge 1.47 -3.53 -0.12", "Ge -1.31 2.10 -2.91", "Ge -2.84 -2.22 1.36", "Ge 0.11 3.56 -1.48", "Ge -1.37 2.25 2.82", "Ge 4.36 -0.68 -0.10", "Ge 0.09 0.71 -4.37"], "highest_saddle": ["Cl 0.00 0.00 0.00", "Ge -0.07 -2.28 -0.08", "Ge -1.58 0.47 -1.59", "Ge 1.90 -0.19 1.89", "Ge -2.77 1.54 0.26", "Ge 0.27 1.54 -2.78", "Ge 0.32 1.26 3.12", "Ge 3.13 1.26 0.31", "Ge -1.13 2.73 1.69", "Ge 1.70 2.72 -1.13", "Ge -1.20 -3.10 1.89", "Ge 1.90 -3.09 -1.20", "Ge -2.49 -1.60 -2.50", "Ge 0.29 4.15 0.28", "Ge -2.55 -1.49 3.14", "Ge -3.98 -0.09 1.67", "Ge 3.14 -1.49 -2.56", "Ge 1.68 -0.09 -3.98"]}, "warnings_in_any_run_including_those_set_aside": {"cutoff_below_recommended": "The cutoff of 420 eV is below the recommended 500 eV.", "lost_moment": "An atom or the cell lost its initial magnetic moment.", "neb_end_point": "The last end point has a residual force of 0.0543 eV/Å, so the barrier from this end point is underestimated.", "barrier_in_doubt": "The path is highest at an end point, so it has no barrier, to the accuracy of force_tolerance.", "excitonic_instability": "At the last end point: This calculation may have missed a lower-energy state that has a band gap or unpaired electrons.", "gap_may_close": "The band gap may be spurious or overestimated because this calculation uses exact exchange with too few k-points."}, "run_times": ["a first look at one charge, with several r²SCAN relaxations side by side, in our DFT code (65 atoms): 499 s on 16 vCPUs (AMD EPYC).", "a stretch of the search, which is many r²SCAN relaxations and elastic bands, in our DFT code, 3 runs (65 atoms): 4,128 to 6,258 s each on 16 vCPUs (AMD EPYC).", "r²SCAN single point, in our DFT code, 2 runs (65 atoms): 59 to 69 s each on 16 vCPUs (AMD EPYC).", "a stretch of the search, which is many r²SCAN relaxations and elastic bands, in our DFT code, 5 runs (217 atoms): 1,712 to 7,610 s each on 32 vCPUs (AMD EPYC).", "r²SCAN single point, at the higher cutoff and on the finer mesh, in our DFT code, 4 runs (217 atoms): 486 to 557 s each on 16 vCPUs (AMD EPYC).", "relaxations in r²SCAN and then in HSE06, in our DFT code (65 atoms): 356 s on 16 vCPUs (AMD EPYC).", "elastic bands in r²SCAN and then in HSE06, with their ends' relaxations, in our DFT code, 3 runs (65 atoms): 1,482 to 2,127 s each on 16 vCPUs (AMD EPYC).", "elastic bands in r²SCAN and then in HSE06, with their ends' relaxations, in our DFT code (65 atoms): 1,680 s on 32 vCPUs (AMD EPYC).", "HSE06 single point, in our DFT code (65 atoms): 247 s on 16 vCPUs (AMD EPYC).", "r²SCAN single points that test a closed shell against spin-polarised states, in our DFT code (217 atoms): 698 s on 32 vCPUs (AMD EPYC).", "r²SCAN and HSE06 single points that test a closed shell against spin-polarised states, in our DFT code, 2 runs (65 atoms): 1,916 to 1,918 s each on 16 vCPUs (AMD EPYC)."]}